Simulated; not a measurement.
{"formula": "Sr2CaBiO6", "space_group": "P2_1/c", "property": "relaxed structure and formation energy", "method": {"name": "r²SCAN", "program": "dft", "known_error": "On oxides and halides in our tests, it missed measured formation enthalpies by 0.07 eV per atom and volumes by 1% on average. Its competing phases and elements may have used any of our builds. Put on one zero, their energies agreed within 0.13 meV per atom in nine of ten, but about one magnetic run in fifty ended in another state."}, "notes": ["A learned potential took the relaxation's first steps, and DFT finished it. No distortion of lower symmetry was looked for, except any that an order of spins or orbitals brings, so the crystal may be unstable against one.", "The values with spin–orbit coupling rest on a further run, with no atom moved and the spins started along c. All the others leave it out. In our tests on four compounds of Pb, formation energies lay 0.12 eV per atom below measured enthalpies on average without the coupling, and 0.03 below with it.", "The hull is built from a list of measured and predicted phases of these elements, in the same method. Most of those were relaxed by a learned potential and then loosely by DFT, which in a few left the potential's cell as it was.", "Without spin–orbit coupling, which lowers free atoms of Tl, Pb, Bi and Po, the cohesive energy is too high.", "The states at the Fermi level are averaged over about 0.1 eV.", "A label such as O1 counts that element's sites, in the structure's order.", "The formation energy is relative to fcc Sr (ferromagnetic in r²SCAN, unlike the real metal; the moments lower that metal by about 8 meV per Sr atom), fcc Ca, rhombohedral Bi and O₂ molecules.", "Our list of phases has no other structure of this formula, so none was compared.", "r²SCAN can give a metal moments that are too large, or that the real one lacks, and can choose the wrong order."], "caution": "Some of these results are doubtful; see the notes after them.", "values": {"formation_energy_eV_per_atom": -2.24, "energy_above_hull_meV_per_atom": 76, "cohesive_energy_eV_per_atom": 4.74, "band_gap_eV": 0.0, "states_at_fermi_level_per_eV_per_atom": 0.48, "unenhanced_sommerfeld_coefficient_mJ_per_K2_per_mol_of_atoms": 1.12, "density_g_per_cm3": 5.71, "volume_Å3_per_atom": 15.14, "magnetic_order": "ferromagnetic", "kind_of_order_is_decided_in_this_method": true, "net_moment_μB_per_formula_unit": 1.0, "formation_energy_with_spin_orbit_eV_per_atom": -2.193, "band_gap_with_spin_orbit_eV": 0.0, "states_at_fermi_level_with_spin_orbit_per_eV_per_atom": 0.48, "dimensions_of_bonding": 3, "is_polar": false, "nearest_neighbours_Å": {"Bi–O": 2.09, "Ca–O": 2.29, "Sr–O": 2.51}, "neighbours": {"Sr": "8 O at 2.51 to 3.11 Å [1 more O at 3.51 Å]", "Ca": "6 O (2 at 2.29, 2 at 2.31 and 2 at 2.32 Å) [CaO₆ octahedron, angles 86 to 94°]", "Bi": "6 O (2 at 2.09 and 4 at 2.10 Å) [BiO₆ octahedron]", "O1": "1 Bi at 2.09 Å, 1 Ca at 2.29 Å and 3 Sr (1 at 2.54, 1 at 2.79 and 1 at 2.96 Å)", "O2": "1 Bi at 2.10 Å, 1 Ca at 2.32 Å and 3 Sr (1 at 2.54, 1 at 2.71 and 1 at 3.11 Å)", "O3": "1 Bi at 2.10 Å, 1 Ca at 2.31 Å and 2 Sr at 2.51 and 2.59 Å"}, "shortest_distances_of_other_pairs_Å": {"Sr–Ca": 3.43, "Sr–Bi": 3.47}, "lowest_mixture_of_other_formulas": [{"formula": "Sr3CaBi2O9", "space_group": "P-1", "share_of_atoms": 0.75, "formation_energy_eV_per_atom": -2.238, "structure_is_by_analogy": true}, {"formula": "SrO2", "space_group": "C2/c", "share_of_atoms": 0.15, "formation_energy_eV_per_atom": -2.097, "structure_is_from": "OQMD"}, {"formula": "CaO", "space_group": "Fm-3m", "share_of_atoms": 0.1, "formation_energy_eV_per_atom": -3.219, "structure_is_from": "the Materials Project"}], "energy_above_that_mixture_meV_per_atom": 76}, "structure": {"cell": {"a": 5.906, "b": 6.092, "c": 10.227, "beta": 124.63}, "sites": [["Sr", "4e", 0.2287, 0.051, 0.746], ["Ca", "2a", 0, 0, 0], ["Bi", "2d", 0.5, 0, 0.5], ["O", "4e", 0.1694, 0.1948, 0.4518], ["O", "4e", 0.2477, 0.7222, 0.4395], ["O", "4e", 0.3659, 0.041, 0.2627]], "relaxed_in": "r²SCAN", "before_relaxation": {"source": "a calculated one from the Alexandria database", "space_group": "P2_1/c", "cell": {"a": 5.983, "b": 6.17, "c": 10.368, "beta": 124.74}, "sites": [["Sr", "4e", 0.2297, 0.0511, 0.7464], ["Ca", "2a", 0, 0, 0], ["Bi", "2d", 0.5, 0, 0.5], ["O", "4e", 0.1649, 0.1955, 0.4496], ["O", "4e", 0.245, 0.7204, 0.4371], ["O", "4e", 0.3692, 0.0455, 0.2622]]}}, "notes_on_the_results": {"notes": ["Through its 8 O, Sr shares faces with 1 Ca and 1 Bi, edges with 4 Sr, 2 Ca and 2 Bi, and corners with 6 Sr, 1 Ca and 1 Bi. Through its 6 O, Ca shares faces with 2 Sr, edges with 4 Sr, and corners with 2 Sr and 6 Bi. Through its 6 O, Bi shares faces with 2 Sr, edges with 4 Sr, and corners with 2 Sr and 6 Ca.", "The SrO₂ in the mixture lies 9 meV per atom below a measured form, which is in space group I4/mmm (COD 1010114).", "The crystal's carriers and moments are those of holes in its anions' p bands. A functional without exact exchange spreads such holes too far, and so can a hybrid on the same symmetric structure. A real crystal would probably trap them, on single anions or in bonds between two, and not be a magnetic metal."]}, "run_times": {"relaxation_and_ground_state": ["The learned potential PET-MAD, first guess at the structure, which DFT may not use (20 atoms): 12 s on 4 vCPUs (Intel Xeon).", "r²SCAN single point (20 atoms, 36 k-points, spin-polarised): 17 s on 4 vCPUs (AMD EPYC).", "r²SCAN single point, 55 runs: from 7 s (20 atoms, 96 k-points, light settings) to 74 s (20 atoms, 294 k-points, spin-polarised) on 16 vCPUs, summing to 22 min.", "r²SCAN relaxation, 2 runs (20 atoms, spin-polarised): 44 s (140 k-points, 5 steps) and 60 s (294 k-points, 4 steps) on 16 vCPUs (AMD EPYC).", "r²SCAN single point with band energies, 2 runs (20 atoms, 294 k-points, spin-polarised): 25 s (bands at 10 k-points) and 47 s (bands at 224 k-points) on 16 vCPUs (AMD EPYC).", "r²SCAN single point with density of states (20 atoms, 64 k-points, 512-point k-mesh for the density of states, spin-polarised): 21 s on 16 vCPUs (AMD EPYC).", "r²SCAN+SOC single point with density of states (20 atoms, 64 k-points, 512-point k-mesh for the density of states): 86 s on 16 vCPUs (AMD EPYC).", "Together these used 7.1 vCPU-hours."]}}